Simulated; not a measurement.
{"formula": "MgZr(SO4)3", "space_group": "R3c", "property": "Seebeck coefficient against doping and temperature", "of": {"carriers": "holes"}, "method": {"name": "Boltzmann equation at a constant relaxation time, on HSE06's bands with spin–orbit coupling, as our own script fitted them to its levels and r²SCAN's", "program": "The DFT code and BoltzTraP2 26.3.1", "known_error": "In our only tests with gaps over 1 eV in r²SCAN, on three oxides and TiCoSb, whose gaps reach 2.2 eV, it fell short of all 14 measured coefficients, typically by a third."}, "notes": ["BoltzTraP2 interpolated the bands from 30 k-points that symmetry leaves distinct, and misses further points near the edges by about 2 meV.", "Each mass is that of one parabolic band with as many holes and the same conductivity or Seebeck coefficient.", "The values without an axis are for grains of all orientations side by side.", "While one sign of carrier conducts, the coefficient depends on how the relaxation time changes with energy, and not on its length. The second set of values has scattering in proportion to the density of states, which in doped crystals missed measurements by more, nearly always falling short, and sometimes had the wrong sign.", "Doping only moves the Fermi level in the static crystal's bands, which is crude at 10²¹ per cm³. Phonon drag and polarons are left out, and whether the crystal can be so doped or so heated isn't calculated.", "The remaining notes are on the crystal's structure and ground state.", "The gap in r²SCAN is typically 20 to 30% too narrow, by our tests."], "caution": "Some of these results are doubtful; see the notes after them.", "values": {"net_doping_per_cm3": [1e+18, 1e+19, 1e+20, 1e+21], "seebeck_coefficient_microvolt_per_K": {"300 K": [682, 484, 291, 131], "600 K": [790, 592, 394, 204], "900 K": [832, 634, 436, 240]}, "seebeck_coefficient_with_scattering_by_density_of_states_microvolt_per_K": {"300 K": [592, 394, 200, 37], "600 K": [716, 518, 320, 135], "900 K": [778, 579, 382, 189]}, "seebeck_coefficient_by_axis_microvolt_per_K": {"a": {"300 K": [666, 469, 275, 113], "600 K": [775, 577, 380, 190], "900 K": [822, 624, 426, 230]}, "c": {"300 K": [730, 532, 339, 170], "600 K": [820, 622, 424, 229], "900 K": [850, 652, 453, 254]}}, "conductivity_over_relaxation_time_1e18_per_ohm_m_s": {"300 K": [0.0034, 0.033, 0.31, 2.1], "600 K": [0.0016, 0.016, 0.15, 1.3], "900 K": [0.0011, 0.011, 0.1, 0.96]}, "conductivity_over_relaxation_time_by_axis_1e18_per_ohm_m_s": {"a": {"300 K": [0.0038, 0.038, 0.36, 2.2], "600 K": [0.0016, 0.016, 0.15, 1.3], "900 K": [0.001, 0.01, 0.099, 0.9]}, "c": {"300 K": [0.0024, 0.024, 0.23, 1.9], "600 K": [0.0015, 0.015, 0.15, 1.4], "900 K": [0.0012, 0.012, 0.11, 1.1]}}, "fermi_level_below_the_valence_band_top_eV": {"300 K": [-0.15, -0.09, -0.03, 0.04], "600 K": [-0.37, -0.25, -0.13, -0.01], "900 K": [-0.62, -0.44, -0.26, -0.07]}, "conductivity_mass_in_electron_masses": {"300 K": [8.4, 8.5, 9.0, 13], "600 K": [18, 18, 18, 21], "900 K": [27, 27, 27, 29]}, "seebeck_mass_in_electron_masses": {"300 K": [4.3, 4.3, 4.4, 5.0], "600 K": [5.0, 5.0, 5.0, 5.0], "900 K": [4.6, 4.6, 4.6, 4.5]}, "highest_power_factor_over_relaxation_time_1e10_W_per_m_K2_s": {"300 K": 3.8, "600 K": 5.5, "900 K": 5.5}, "doping_at_that_power_factor_per_cm3": {"300 K": 5e+20, "600 K": 1e+21, "900 K": 1e+21}, "seebeck_coefficient_at_that_power_factor_microvolt_per_K": {"300 K": 167, "600 K": 204, "900 K": 240}, "gap_of_these_bands_eV": 5.96}, "structure": {"cell": {"a": 8.748, "c": 22.494}, "sites": [["Mg", "6a", 0, 0, -0.001], ["Zr", "6a", 0, 0, 0.2116], ["S", "18b", 0.0112, 0.2922, 0.1026], ["O", "18b", 0.0264, 0.2077, 0.7625], ["O", "18b", 0.0325, 0.2071, 0.0507], ["O", "18b", 0.1548, 0.4639, 0.8232], ["O", "18b", 0.1613, 0.4651, 0.1124]], "relaxed_in": "r²SCAN", "starting_structure": "a calculated one from the Materials Project"}, "ground_state": {"method": "r²SCAN", "program": "dft", "energy_above_hull_meV_per_atom": 0, "magnetic_order": "none"}, "notes_on_the_results": {"notes": ["The holes are so heavy that they may hop rather than move in bands, which the calculation assumes.", "The bands are r²SCAN's, corrected by a fit to HSE06's own levels at 18 k-points. Near the edges the fit misses a point that is left out of it by about 1 meV, on average.", "The bands have a gap of 5.96 eV, against a gap of 4.76 eV in r²SCAN with spin–orbit coupling.", "Within 0.3 eV of their top, the valence bands have maxima at Γ (one valley), at Γ (one valley, shared by 2 bands, 0.09 eV lower), at a point near k = (0, 0, 0.9) (2 valleys, 0.18 eV lower), at the zone-boundary point k = (0, 0, 1.5) (one valley, in one spin–orbit branch, 0.26 eV lower) and further off at other points. Here k is in the reciprocal axes of the conventional cell. Valleys with a barrier of under 15 meV between them count as one. Where the coupling parts the spins, a valley that is named for a point may lie beside it.", "The highest power factor is sought among the dopings of 10¹⁷ to 10²¹ per cm³ that give the coefficient the carriers' own sign, and leave the Fermi level within 0.5 eV of the gap. At 600 and 900 K it is still rising at one of those limits."]}, "run_times": {"this_property": ["r²SCAN+SOC single point with band energies, 4 runs (34 atoms, 25 k-points): from 24 s (bands at 4 k-points) to 73 s (bands at 28 k-points) on 16 vCPUs (Intel Xeon), summing to 3.2 min.", "Gaussian-process model of a hybrid's correction to the bands, 3 runs: 1 s each on 4 vCPUs (AMD EPYC), summing to 3 s.", "HSE06+SOC single point with band energies, 2 runs (34 atoms, 2×2×2 k-mesh, bands at 7 k-points, light settings): 5.1 to 7.6 min each on 32 vCPUs (Intel Xeon).", "BoltzTraP2, band interpolation and Boltzmann transport (34 atoms, 46 bands, 30 irreducible k-points): 8 s on 4 vCPUs (AMD EPYC).", "BoltzTraP2, band interpolation and search for valleys (34 atoms, 46 bands, 30 irreducible k-points): 3 s on 4 vCPUs (AMD EPYC).", "Together these used 7.6 vCPU-hours."]}}